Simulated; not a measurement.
{"formula": "Zr2CuB2", "space_group": "Cmmm", "property": "orbital make-up of the electronic states", "method": {"name": "r²SCAN, with Löwdin's projections of the states", "program": "our DFT code", "known_error": "In our tests on 61 crystals, our DFT code and VASP agreed within 0.05 eV on a centre and 1 point on a share nine times in ten, but another choice of orbitals often changes a share by 10 to 60% of itself, and typically moves a centre by 0.1 eV, or by 0.3 for an early metal's d and 0.7 for a metal's p."}, "notes": ["Our DFT code projects the states on free atoms' orbitals, made orthogonal by Löwdin's method, and our own script averages over energy, so counts and shares are approximate.", "A shell's centre is the mean energy of the middle 80% of its filled states, over all its element's atoms, and its marks are the means around their 10% and 90% points. Its count includes its share of the bonds, so a formally empty shell has one too.", "Energies are from the Fermi level, and states are counted down to −12 eV, or −17 for Zr 4d and B 2p. A shell may have gaps between its marks, so its centre is a mean and needn't be a level. Weight in a distant band can pull a mark far out, and the centre too.", "Densities of states are of both spins, and are converged to about 5%, except beside narrow peaks and in dips. Those at the Fermi level are averaged over about 0.1 eV, so beside a steep edge they take in its tail.", "The rest of the states lies in shells that aren't named, such as most elements' outer s, or in no orbital, as between the atoms. Most metals' empty p shells aren't projected on, so their neighbours' counts and shares take in part of that weight."], "structure": {"cell": {"a": 3.161, "b": 11.89, "c": 3.513}, "sites": [["Zr", "4i", 0, 0.136, 0], ["Cu", "2c", 0.5, 0, 0.5], ["B", "4j", 0, 0.2844, 0.5]], "relaxed_in": "r²SCAN", "starting_structure": "a calculated one from the Open Quantum Materials Database"}, "values": {"filled_shells": {"Zr 4d": {"electrons_per_atom": 3.0, "centre_eV": -2.28, "lower_mark_eV": -6.2, "upper_mark_eV": -0.4}, "Cu 3d": {"electrons_per_atom": 9.6, "centre_eV": -3.09, "lower_mark_eV": -3.7, "upper_mark_eV": -2.2}, "B 2p": {"electrons_per_atom": 2.6, "centre_eV": -3.58, "lower_mark_eV": -7.6, "upper_mark_eV": -1.0}}, "states_at_the_fermi_level_per_eV_per_atom": 0.44, "mean_states_per_eV_per_atom_in_ranges_from_the_fermi_level": {"−1.5 to 0 eV": 0.58, "−0.3 to 0 eV": 0.46, "0 to 0.3 eV": 0.47, "0 to 1.5 eV": 0.29}, "shares_at_the_fermi_level_percent": {"Zr 4d": 66, "B 2p": 13, "Cu 3d": 9, "the rest": 12}, "states_at_the_fermi_level_per_eV_per_atom_of_its_element": {"Zr 4d": 0.72, "Cu 3d": 0.2, "B 2p": 0.14}}, "ground_state": {"method": "r²SCAN", "program": "our DFT code", "energy_above_hull_meV_per_atom": 54, "magnetic_order": "none"}, "notes_on_the_results": {"notes": ["Within 1.5 eV of the Fermi level the density of states, per eV and atom and averaged over about 0.1 eV, is highest (0.91) at −0.45 eV. It stays above half of that from −1.23 to −0.18 eV. Within 1.5 eV of the Fermi level it is lowest (0.18) at +0.85 eV."]}, "run_times": {"this_property": ["Our DFT code, r²SCAN single point with density of states (5 atoms, 1,440 k-points, 8,379-point k-mesh for the density of states): 14 s on 16 vCPUs (Intel Xeon)."]}}